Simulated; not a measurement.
{"formula": "Ti5Al2C3", "space_group": "R-3m", "property": "surface energy and work function", "of": {"face": "(0 1 -1 2)", "termination": "half a plane of TiC, with Al at 0.51 Å beneath it as cut"}, "method": {"name": "r²SCAN on a slab", "program": "dft", "known_error": "In our r²SCAN tests, work functions were 0.2 eV too low on average and up to 0.7 (37 faces of 16 crystals), and five elements' mean surface energies within 21% of measurement; compounds' are untested."}, "notes": ["The surface stress is rough: in our test on one face of a metal, it went from 0.8 to 1.9 N/m with the mesh and the thickness.", "The cut leaves half of one plane on each side, and a face that ends in a whole plane can have very different values.", "The cut breaks 30.1 Ti–Ti (2.89 to 3.06 Å), 16.0 Ti–C (2.07 to 2.19 Å), 8.0 Al–Al (3.06 Å) and 8.0 Ti–Al (2.88 to 2.90 Å) bonds per nm², for the two new faces together.", "The slab is bare and stoichiometric. A learned potential (PET-OMat) chose its cut and starting positions, from which r²SCAN relaxed it. A reconstruction may have been missed, and no other thickness was tried."], "values": {"surface_energy_J_per_m2": 2.71, "work_function_eV": 3.99, "tensile_surface_stress_averaged_over_directions_N_per_m": 0.3, "outer_atoms_move_out_from_slab_middle_A": {"Ti": -0.14, "C": -0.27}}, "structure": {"cell": {"a": 3.064, "c": 48.531}, "sites": [["Ti", "3a", 0, 0, 0], ["Ti", "6c", 0, 0, 0.1903], ["Ti", "6c", 0, 0, 0.2845], ["Al", "6c", 0, 0, 0.0961], ["C", "3b", 0, 0, 0.5], ["C", "6c", 0, 0, 0.36]], "relaxed_in": "r²SCAN", "starting_structure": "a calculated one from the Materials Project", "slab": {"atoms": 80, "thickness_A": 10.5, "surface_cell": {"a": 6.13, "b": 16.27, "gamma": 90.0}}}, "ground_state": {"method": "r²SCAN", "program": "dft", "energy_above_hull_meV_per_atom": 0, "magnetic_order": "none"}, "notes_on_the_results": {"notes": ["Another cut of this face gives 2.87 J/m², as the mean of its two sides."]}, "run_times": {"this_property": ["The learned potential PET-OMat, first guess at the structure, which DFT may not use (10 atoms): 7 s on 4 vCPUs (AMD EPYC).", "The learned potential PET-OMat, screening and relaxations of candidate slabs, 3 runs (at most 112 atoms): from 96 s (1 face) to 5.2 min (14 faces) on 16 vCPUs, summing to 8.6 min.", "r²SCAN relaxation in a fixed cell, 6 runs (cell with vacuum): from 9 s (10 atoms, 144 k-points, 4 steps) to 20 min (80 atoms, 18 k-points, 6 steps) on 16 vCPUs, summing to 47 min.", "r²SCAN single point, 2 runs (10 atoms, 324 k-points, cell with vacuum): 12 to 13 s each on 4 vCPUs (AMD EPYC).", "r²SCAN single point, 9 runs: from 11 s (10 atoms, 1,620 k-points) to 8.4 min (80 atoms, 36 k-points, cell with vacuum) on 16 vCPUs, summing to 20 min.", "Together these used 20 vCPU-hours.", "These runs were for 6 cuts of its faces together."]}}